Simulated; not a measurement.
{"reaction": "[Zr(OH)₂(H₂O)₆]²⁺ + H₂O₂ ⇌ [Zr(O₂)(H₂O)₆]²⁺ + 2 H₂O", "what": "Exchange of hydroxide, oxide or water for H₂O₂, to give Zr(IV) with 1 × peroxide, at a net charge of +2", "ligand": {"name": "peroxide", "as_a_neutral_molecule": "H₂O₂", "SMILES_without_its_movable_protons,_and_with_its_donors_numbered": "[O-:1][O-:2]"}, "about": "An equilibrium in water at 25 °C and infinite dilution, of the sort that decides what wet etches, cleans and polishes dissolve and keep in solution. A complex here has one central atom, and is given in its lowest form found, with whatever number of bound waters that has. Ions and ligands are crossed to fill series, so many of these species would really precipitate, polymerise or react further, or form too slowly to be seen, and none of that is considered.", "series": ["Exchange of hydroxide, oxide or water for H₂O₂, to give M(IV) with 1 × peroxide, at a net charge of +2", "Exchange of hydroxide, oxide or water for L, with a charge of 0, to give Zr(IV) with 1 × L, at a net charge of +2", "Exchange of hydroxide, oxide or water for H₂O₂, to give Zr(IV) with n × peroxide, at a net charge of +2", "Exchange of hydroxide, oxide or water for H₂O₂, to give Zr(IV) with 1 × peroxide, at a net charge of q"], "method": {"solvent": "There are two models of the water, both inside a continuum. The fuller one gives each solute 12 explicit outer waters, beyond any that are bound to its centre. The other has no outer waters. The continuum has no hydrogen bonds, and hydrates small or highly charged ions too weakly, so without outer waters a reaction that neutralises charge is often too favourable by many powers of ten.", "structures": "The learned potential OrbMol-v2, with a cheap continuum and corrections from DFT, searched the number of bound waters, the donors, the protons' places, the shape and the conformation. The lowest forms were then relaxed in B3LYP-D4 by PySCF, in C-PCM water with SMD's radii, with def2-SVP on H to F, def2-TZVP on heavier atoms (less the main groups' f functions), and diffuse functions on N, chalcogens and halogens. They were ranked by their free energy in ωB97M-V, the main method, less 8 kJ/mol for each bound water, which is our estimate of its gain from outer waters. The lowest was given outer waters, as were any close second and any likely form with one or two more bound waters, which may last only among outer ones. The lowest of those was then taken, by that method and the potential's vibrations, or by DFT's own where those were in doubt. It's used in every method. The model with no outer waters uses the form from which that cluster was begun, which needn't be its own lowest. Except under its clusters, a species is described below as it is with no outer waters.", "outer_waters": "The learned potential searched about 250 arrangements of the outer waters on that form, and B3LYP-D4 relaxed the whole of the likeliest cluster in which the solute keeps its protons and ligands. Its vibrations are from one-sided differences of DFT's forces, less the potential's estimate of their anharmonic error. A solute X has the chemical potential of X(H₂O)₁₂, less that of (H₂O)₁₂ at a twelfth of the liquid's concentration. One minimum so stands for the liquid's many arrangements. Bound waters may come off as it relaxes, which leaves more than 12 outer ones, and those further ones are subtracted at water's own chemical potential. The solute's conformation isn't searched again among the waters, so it may keep an inner hydrogen bond that they would really open. A free ligand, or an ion with only water's ligands, usually has the mean of two or three independent searches. Any CCSD(T) value with outer waters is ωB97M-V's, plus what CCSD(T) changes in the reaction without them, in which each proton is for this counted as H₃O⁺ less H₂O. There is none if a species has another form among the waters.", "free_energies": "All methods share the terms for nuclear motion: a rigid rotor with B3LYP-D4's unscaled harmonic vibrations, from differences of its forces, with Grimme's free-rotor entropy for modes under about 100 cm⁻¹. Small imaginary wavenumbers, which waters' nearly free turns often give, count as real. The terms include the spin's multiplicity and the symmetry number, which for a complex and its clusters is that of its donors on the nearest ideal polyhedron, halved if it's chiral and its ligand isn't. A linear complex has the whole molecule's, if that is larger. Other forms, conformers and orbital degeneracy aren't counted. Solutes are at 1 mol/L, and water is the pure liquid.", "stand_ins": "So it searched again, with a closed-shell element standing in for the centre, for the outer waters of [Zr(OH)₂(H₂O)₆]²⁺, and for the outer waters of [Zr(O₂)(H₂O)₆]²⁺. DFT relaxed both results with the real element, and the second was taken if it was clearly lower or a new form.", "energies": "Final energies are single points by PySCF, in the def2-TZVPD basis with density fitting, in SMD's continuum of water at 25 °C, with SMD18's radii for Br and I and at least 2 Å for each metal. Elements past Kr have def2's scalar-relativistic core potentials, and there is no other relativity, no spin–orbit coupling and no counterpoise correction. The second continuum is C-PCM, with 1.2 times the van der Waals radii (1.32 Å for H, and at least 2.4 Å for metals) and no surface tensions. The values in a vacuum are on the same structures. There most ions with two or more negative charges don't bind their last electrons, which only the basis holds in. CCSD(T) is a composite estimate of its basis limit in a vacuum, with ωB97M-V's solvation energy added: Hartree–Fock in quadruple zeta, MP2's correlation extrapolated from triple and quadruple zeta (both by PySCF), and Psi4's DLPNO-CCSD(T) less its local MP2 in triple zeta, with its normal cut-offs, but for a tight one on pairs and looser ones on triples. The bases are jun-cc-pV(n+d)Z for H, B to F and Al to Cl, cc-pwCVnZ for the d block, and aug-cc-pwCVnZ less its highest diffuse shell for the heavier p block, with core potentials from Cu on. The d block's outer cores and the heavier p block's d shells are correlated, and other cores are frozen. On 14 small reactions of ours, the local approximation was 0.014 eV (0.6% of their mean size) from canonical CCSD(T) on average, and at most 0.04 eV (3%), and bound every complex a little too weakly. ", "water": "With outer waters, a water molecule's chemical potential is the step from (H₂O)₁₂ to (H₂O)₁₃, by the means of about 16 searches of each. Without them, it's that of one molecule in the continuum, at 55.34 mol/L.", "properties": "Charges, spins and Wiberg's bond orders are of ωB97M-V's orbitals in SMD, in intrinsic atomic orbitals that are built on the free atoms' Hartree–Fock orbitals. The frontier levels are that calculation's too, where the lowest empty one is often a diffuse state, and the dipole is about the centre of mass.", "tests": "Of 464 species that were searched again with twice the starts, 13 came out over 14 kJ/mol lower with outer waters, which is 2.5 powers of ten in a constant, and 13 as much higher. The largest fall was 25 kJ/mol. Of 925 searches of outer waters on ions that had several, 1 ended over 25 kJ/mol above their middle one, or the lower of two. Such a stray is left out, but wouldn't be noticed in a complex with a ligand, which nearly always has only one. In 189 reactions with no outer waters, ωB97M-V/def2-QZVPPD was 2.9 kJ/mol from the main method on average (4.2% of their free energies' mean size). In 189 reactions with no outer waters, ωB97M-V by Psi4 was 0.9 kJ/mol from the main method on average (1.3% of their free energies' mean size).", "runs": "The runs below include those on rival forms, whose warnings needn't apply to the forms that are used."}, "results": [{"model": "with 12 outer waters", "equation": "[Zr(OH)₂(H₂O)₆]²⁺ + H₂O₂ ⇌ [Zr(O₂)(H₂O)₆]²⁺ + 2 H₂O", "known_error": "We found too few measured constants of this sort to check it. As a rough guide, this is the check of our binding constants. Against 553 binding constants that were measured, or follow from measured constants, ωB97M-V's values with 12 outer waters were 2.5 powers of ten off on average (50% of their mean size), with a mean error of +1.8.", "scatter": "Independent searches of one solute's outer waters scatter by about 6 kJ/mol, which here is a standard deviation of about 1.4 in the value.", "log₁₀ K of exchange": {"ωB97M-V": 4.3, "PBE0-D3(BJ)": 8.1, "r²SCAN-D4": 6.7, "CCSD(T)": 9.1}, "agreement": "The 4 methods agree in sign, and span 4.8, or 112% of ωB97M-V's value. They share the structures and the model of the water, whose errors aren't in that spread."}, {"model": "with no outer waters", "equation": "[Zr(OH)₂(H₂O)₆]²⁺ + H₂O₂ ⇌ [Zr(O₂)(H₂O)₆]²⁺ + 2 H₂O", "known_error": "We found too few measured constants of this sort to check it. As a rough guide, this is the check of our binding constants. Against 553 binding constants that were measured, or follow from measured constants, ωB97M-V's values with no outer waters were 9.3 powers of ten off on average (185% of their mean size), with a mean error of +9.3.", "log₁₀ K of exchange": {"ωB97M-V": 5.5, "PBE0-D3(BJ)": 6.6, "r²SCAN-D4": 6.7, "LC-ωPBE-D3(BJ)": 6.1, "CCSD(T)": 10.3}, "agreement": "The 5 methods agree in sign, and span 4.8, or 87% of ωB97M-V's value. They share the structures and the model of the water, whose errors aren't in that spread.", "in_another_continuum": {"ωB97M-V in C-PCM": 2.9}}], "free_energy's_parts_kJ_per_mol": {"ωB97M-V energy in a vacuum": 101.3, "ωB97M-V SMD solvation": -101.8, "B3LYP-D4 nuclear motion, with spin and symmetry": -30.9, "total with no outer waters": -31.3, "ωB97M-V change to the model with outer waters": 7.0, "total with 12 outer waters": -24.4}, "species": [{"species": "[Zr(OH)₂(H₂O)₆]²⁺", "spin": "singlet", "coordination_number": 8, "shape": "dodecahedral", "bonds_to_the_centre": [{"donor": "OH", "B3LYP-D4_lengths_Å": [1.996, 2.001], "ωB97M-V_bond_orders": [0.89, 0.87]}, {"donor": "H₂O", "B3LYP-D4_lengths_Å": [2.3, 2.323, 2.332, 2.338, 2.381, 2.392], "ωB97M-V_bond_orders": [0.33, 0.32, 0.32, 0.32, 0.28, 0.27]}], "ωB97M-V_charges_e": {"Zr": 1.77, "H₂O, on average": 0.18, "OH, on average": -0.44}, "most_positive_proton": {"on": "O", "ωB97M-V_charge_e": 0.444, "B3LYP-D4_bond_length_Å": 0.972}, "ωB97M-V_levels_eV": {"highest filled": -11.054, "lowest empty": 0.344}, "ωB97M-V_dipole_D": 14.17, "ωB97M-V_SMD_solvation_energy_kJ_per_mol": -979.8, "CCSD_T1_diagnostic": 0.0147, "B3LYP-D4_zero_point_energy_kJ_per_mol": 458.8, "symmetry_number": 1.0, "searched": {"relaxations by the learned potential": 264, "constitutions ranked by DFT": 17, "forms that DFT began to relax": 6}, "other_forms": [{"form": "[Zr(OH)₂(H₂O)₅]²⁺", "spin": "singlet", "shape": "pentagonal bipyramidal", "donors": {"H₂O": 5, "OH": 2}, "free_energy_above_it_with_no_outer_waters_kJ_per_mol": {"ωB97M-V": -6.2, "PBE0-D3(BJ)": -12.3, "r²SCAN-D4": -5.9, "LC-ωPBE-D3(BJ)": -12.0}}, {"form": "[Zr(OH)₂(H₂O)₄]²⁺", "spin": "singlet", "shape": "octahedral", "donors": {"H₂O": 4, "OH": 2}, "free_energy_above_it_with_no_outer_waters_kJ_per_mol": {"ωB97M-V": -8.0, "PBE0-D3(BJ)": -19.2, "r²SCAN-D4": -4.3, "LC-ωPBE-D3(BJ)": -20.5}}], "forms_compared_with_outer_waters": {"about": "Each is from its own search, and as DFT left it. Their free energies are by ωB97M-V and the learned potential's vibrations, and are unsure by about 10 kJ/mol. ", "forms": [{"form": "[Zr(OH)₂(H₂O)₆]²⁺", "spin": "singlet", "shape": "dodecahedral", "donors": {"H₂O": 6, "OH": 2}, "free_energy_kJ_per_mol": 0}, {"form": "[Zr(OH)₂(H₂O)₅]²⁺", "spin": "singlet", "shape": "capped trigonal prismatic", "donors": {"H₂O": 5, "OH": 2}, "free_energy_kJ_per_mol": 5}]}, "its_clusters_with_outer_waters": [{"hydrogen_bonds_given_to_the_outer_waters": 10, "hydrogen_bonds_taken_from_them": 3, "ωB97M-V_charge_on_them_e": 0.53, "B3LYP-D4_bonds_to_the_centre_Å": {"OH": [2.053, 2.084], "H₂O": [2.242, 2.257, 2.299, 2.326, 2.329, 2.366]}, "ωB97M-V_chemical_potential_less_that_with_no_outer_waters_kJ_per_mol": -45.2}, {"hydrogen_bonds_given_to_the_outer_waters": 12, "hydrogen_bonds_taken_from_them": 3, "ωB97M-V_charge_on_them_e": 0.61, "B3LYP-D4_bonds_to_the_centre_Å": {"OH": [2.061, 2.082], "H₂O": [2.25, 2.255, 2.301, 2.322, 2.337, 2.343]}, "ωB97M-V_chemical_potential_less_that_with_no_outer_waters_kJ_per_mol": -49.7}]}, {"species": "H₂O₂", "spin": "singlet", "the_ligands'_movable_protons_are_on": {"O": 2}, "most_positive_proton": {"on": "O", "ωB97M-V_charge_e": 0.427, "B3LYP-D4_bond_length_Å": 0.975}, "ωB97M-V_most_negative_donor's_charge_e": -0.43, "ωB97M-V_levels_eV": {"highest filled": -11.226, "lowest empty": 1.436}, "ωB97M-V_dipole_D": 2.77, "ωB97M-V_SMD_solvation_energy_kJ_per_mol": -37.8, "CCSD_T1_diagnostic": 0.012, "B3LYP-D4_zero_point_energy_kJ_per_mol": 68.7, "symmetry_number": 2, "searched": {"relaxations by the learned potential": 88, "constitutions ranked by DFT": 1, "forms that DFT began to relax": 1}, "its_clusters_with_outer_waters": [{"hydrogen_bonds_given_to_the_outer_waters": 2, "hydrogen_bonds_taken_from_them": 3, "ωB97M-V_charge_on_them_e": 0.06, "ωB97M-V_chemical_potential_less_that_with_no_outer_waters_kJ_per_mol": 17.4}, {"hydrogen_bonds_given_to_the_outer_waters": 2, "hydrogen_bonds_taken_from_them": 3, "ωB97M-V_charge_on_them_e": 0.05, "ωB97M-V_chemical_potential_less_that_with_no_outer_waters_kJ_per_mol": 14.0}, {"hydrogen_bonds_given_to_the_outer_waters": 2, "hydrogen_bonds_taken_from_them": 3, "ωB97M-V_charge_on_them_e": 0.04, "ωB97M-V_chemical_potential_less_that_with_no_outer_waters_kJ_per_mol": 11.1}]}, {"species": "[Zr(O₂)(H₂O)₆]²⁺", "spin": "singlet", "coordination_number": 8, "shape": "distorted dodecahedral", "bonds_to_the_centre": [{"donor": "O of O₂", "B3LYP-D4_lengths_Å": [2.006, 2.008], "ωB97M-V_bond_orders": [0.79, 0.78]}, {"donor": "H₂O", "B3LYP-D4_lengths_Å": [2.253, 2.266, 2.302, 2.303, 2.306, 2.313], "ωB97M-V_bond_orders": [0.38, 0.36, 0.33, 0.33, 0.31, 0.32]}], "ωB97M-V_charges_e": {"Zr": 1.76, "O₂": -0.99, "H₂O, on average": 0.21}, "most_positive_proton": {"on": "O", "ωB97M-V_charge_e": 0.446, "B3LYP-D4_bond_length_Å": 0.971}, "ωB97M-V_levels_eV": {"highest filled": -9.426, "lowest empty": 0.35}, "ωB97M-V_dipole_D": 18.94, "ωB97M-V_SMD_solvation_energy_kJ_per_mol": -1057.8, "CCSD_T1_diagnostic": 0.0181, "B3LYP-D4_zero_point_energy_kJ_per_mol": 399.2, "symmetry_number": 1, "searched": {"relaxations by the learned potential": 396, "constitutions ranked by DFT": 55, "forms that DFT began to relax": 10}, "other_forms": [{"form": "[Zr(HO₂)(OH)(H₂O)₅]²⁺", "spin": "singlet", "shape": "dodecahedral", "donors": {"OH of HO₂": 1, "O of HO₂": 1, "H₂O": 5, "OH": 1}, "the_ligands'_movable_protons_are_on": {"O, bound to the centre": 1}, "free_energy_above_it_with_no_outer_waters_kJ_per_mol": {"ωB97M-V": 7.2, "PBE0-D3(BJ)": 9.0, "r²SCAN-D4": 9.1, "LC-ωPBE-D3(BJ)": 8.0}}, {"form": "[Zr(HO₂)(OH)(H₂O)₄]²⁺", "spin": "singlet", "shape": "pentagonal bipyramidal", "donors": {"OH of HO₂": 1, "O of HO₂": 1, "H₂O": 4, "OH": 1}, "the_ligands'_movable_protons_are_on": {"O, bound to the centre": 1}, "free_energy_above_it_with_no_outer_waters_kJ_per_mol": {"ωB97M-V": 6.6, "PBE0-D3(BJ)": 2.9, "r²SCAN-D4": 10.7, "LC-ωPBE-D3(BJ)": 1.2}}], "B3LYP-D4_harmonic_wavenumbers_cm⁻¹": "52i 7 56 75 104 108 119 136 145 158 164 174 179 182 198 203 225 238 248 267 269 288 300 326 328 352 360 388 408 460 508 535 556 566 597 606 624 629 895 1538 1552 1569 1573 1579 1582 3730 3735 3736 3737 3740 3746 3806 3809 3811 3816 3819 3835", "B3LYP-D4_atoms_Å": "Zr 0.000 0.000 0.000; O -1.693 -0.424 -0.988; O -1.546 1.033 -0.756; O -1.075 -0.308 1.956; O 1.923 -0.328 1.230; O -0.133 -2.281 0.275; O 0.165 1.899 1.310; O 1.249 1.497 -1.226; O 1.232 -1.052 -1.584; H -1.233 -1.191 2.328; H -0.877 0.291 2.695; H 2.418 -1.158 1.134; H 1.956 -0.093 2.172; H -1.019 -2.680 0.286; H 0.362 -2.686 1.007; H -0.476 2.603 1.115; H 1.034 2.332 1.362; H 0.927 2.414 -1.215; H 2.206 1.545 -1.054; H 1.925 -0.659 -2.138; H 1.366 -2.013 -1.557", "forms_compared_with_outer_waters": {"about": "Each is from its own search, and as DFT left it. Their free energies are by ωB97M-V and the learned potential's vibrations, and are unsure by about 10 kJ/mol. ", "forms": [{"form": "[Zr(O₂)(H₂O)₆]²⁺", "spin": "singlet", "shape": "dodecahedral", "donors": {"O of O₂": 2, "H₂O": 6}, "free_energy_kJ_per_mol": 0}, {"form": "[Zr(HO₂)(OH)(H₂O)₅]²⁺", "spin": "singlet", "shape": "dodecahedral", "donors": {"OH of HO₂": 1, "O of HO₂": 1, "H₂O": 5, "OH": 1}, "the_ligands'_movable_protons_are_on": {"O, bound to the centre": 1}, "free_energy_kJ_per_mol": 30}]}, "its_clusters_with_outer_waters": [{"hydrogen_bonds_given_to_the_outer_waters": 11, "hydrogen_bonds_taken_from_them": 3, "ωB97M-V_charge_on_them_e": 0.62, "B3LYP-D4_bonds_to_the_centre_Å": {"O of O₂": [2.04, 2.06], "H₂O": [2.205, 2.246, 2.274, 2.296, 2.297, 2.308]}, "ωB97M-V_chemical_potential_less_that_with_no_outer_waters_kJ_per_mol": -44.4}], "the_first_cluster's_B3LYP-D4_atoms_Å": "Zr 0.000 0.000 0.000; O -1.900 -0.305 -0.677; O -1.648 1.135 -0.487; O -0.694 -0.074 2.092; O 2.066 -0.488 0.876; O -0.353 -2.233 0.466; O 0.583 1.984 0.877; O 0.978 1.293 -1.627; O 0.810 -1.288 -1.691; H -1.262 -0.818 2.411; H -0.361 0.445 2.870; H 2.233 -1.465 0.941; H 2.276 -0.108 1.775; H -1.064 -2.416 1.124; H 0.453 -2.710 0.776; H -0.005 2.485 1.498; H 1.523 2.253 1.071; H 1.134 2.207 -1.339; H 1.776 0.995 -2.132; H 1.529 -0.946 -2.260; H 1.009 -2.255 -1.592; O 2.157 -3.172 0.907; H 2.208 -3.562 -0.001; H 2.560 -3.802 1.522; O -2.303 -2.181 2.370; H -3.102 -1.741 1.973; H -2.599 -2.726 3.114; O 3.616 -2.750 -3.453; H 4.552 -2.886 -3.238; H 3.456 -1.793 -3.297; O 1.853 -3.780 -1.687; H 2.540 -3.524 -2.358; H 1.406 -4.568 -2.031; O 2.662 0.635 3.237; H 1.829 0.910 3.690; H 3.198 0.169 3.895; O 3.012 -0.012 -2.864; H 3.667 0.084 -2.117; H 3.369 0.472 -3.625; O -1.043 3.271 2.620; H -1.080 4.239 2.605; H -1.920 2.945 2.286; O -4.049 -0.708 0.960; H -3.318 -0.619 0.296; H -4.059 0.175 1.375; O -3.201 2.077 1.502; H -2.657 1.734 0.738; H -3.848 2.679 1.105; O 3.052 2.753 1.547; H 3.728 2.582 0.873; H 3.160 2.036 2.213; O 0.195 1.409 4.132; H -0.240 2.228 3.792; H -0.184 1.234 5.007; O 4.418 0.054 -0.602; H 3.621 -0.047 -0.036; H 4.815 0.899 -0.340"}], "run_times": ["a search by a learned potential (OrbMol-v2, with a cheap continuum), with single points by B3LYP-D4 in C-PCM water in PySCF, 4 runs (3 to 26 atoms): 18 to 333 s each on 8 vCPUs (AMD EPYC, Intel Xeon).", "relaxation of the likeliest forms by B3LYP-D4 in C-PCM water, in PySCF, 5 runs (20 to 26 atoms): 245 to 679 s each on 8 vCPUs (AMD EPYC, Intel Xeon).", "a search by a learned potential (OrbMol-v2, with a cheap continuum), with single points and forces by B3LYP-D4 in C-PCM water in PySCF, 3 runs (24 to 27 atoms): 395 to 483 s each on 8 vCPUs (AMD EPYC).", "relaxation of the likeliest forms by B3LYP-D4 in C-PCM water, in PySCF, 2 runs (3 to 4 atoms): 17 to 22 s each on 4 vCPUs (AMD EPYC).", "vibrations by B3LYP-D4 in C-PCM water, in PySCF, 2 runs (3 to 4 atoms): 5 to 9 s each on 4 vCPUs (AMD EPYC).", "def2-TZVPD single points in PySCF, in four functionals in SMD water, and in ωB97M-V also in C-PCM and a vacuum, 14 runs (3 to 24 atoms): 11 to 775 s each on 4 vCPUs (AMD EPYC, Intel Xeon).", "vibrations by B3LYP-D4 in C-PCM water, in PySCF, 7 runs (17 to 23 atoms): 236 to 570 s each on 16 vCPUs (AMD EPYC, Intel Xeon).", "a search of outer waters by a learned potential (OrbMol-v2, with a cheap continuum), 9 runs (40 to 59 atoms): 570 to 1,315 s each on 32 vCPUs (AMD EPYC, Intel Xeon).", "relaxation with outer waters by B3LYP-D4 in C-PCM water, in PySCF, 15 runs (40 to 59 atoms): 251 to 2,110 s each on 16 vCPUs (AMD EPYC, Intel Xeon).", "a search of outer waters by a learned potential (OrbMol-v2, with a cheap continuum), with a closed-shell stand-in for the centre, 6 runs (56 to 59 atoms): 1,024 to 2,389 s each on 32 vCPUs (AMD EPYC, Intel Xeon).", "def2-TZVPD single points in PySCF, in three functionals in SMD water, 4 runs (57 to 59 atoms): 763 to 949 s each on 32 vCPUs (AMD EPYC, Intel Xeon).", "def2-TZVPD single points in PySCF, in three functionals in SMD water, 2 runs (56 atoms): 1,069 to 1,164 s each on 16 vCPUs (AMD EPYC).", "vibrations with outer waters by B3LYP-D4 in C-PCM water, in PySCF, 12 runs (40 to 59 atoms): 796 to 2,453 s each on 32 vCPUs (AMD EPYC, Intel Xeon).", "def2-TZVPD single points in PySCF, in three functionals in SMD water, 3 runs (40 atoms): 822 to 1,223 s each on 8 vCPUs (AMD EPYC)."]}